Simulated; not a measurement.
{"material": "amorphous SiO₂/largely crystalline HfO₂ with an oxide layer of 50% Ba and 50% In, at 3.6×10¹⁴ cations/cm²", "family": "thinner and thicker dipole layers between amorphous silica and largely crystalline hafnia", "design": {"dopant": "Ba", "codopant": "In", "share": 50, "cations": 4}, "added_cations_1e14_per_cm2": {"Ba": 1.81, "In": 1.81}, "method": "Learned potentials made this structure. NEP89 quenched the two films, and PET-MAD relaxed them, and then, with every mass set to 25 u, melted the middle of the stack at 5000 K, held it at 3200 K for 4.5 ps, cooled it to 1400 K in 9 ps and then to 100 K, and relaxed it. r²SCAN at 500 eV (PAW, Γ point, dipole correction) then relaxed it for up to 12 steps, towards 0.12 eV/Å. Atoms tagged 0 stayed where the potentials put them, and those tagged 2 moved as one body. The undoped stacks' and crystalline oxides' values were calculated beforehand in the DFT code, with the same PAW files. A threshold shift is the vacuum step of a blank, which is the same stack with a layer of HfO₂, less this stack's. The blank's layer has as many cations as this one. What HSE06 adds to the blank is taken from a blank with eight. No cell was tested for whether bonds still join the silica to the hafnia.", "check_against_measurements": "At this dose the method failed its check. With La, Al and Y, mean shifts from the blank were 0.165 V off, where predicting no shift gives 0.166, though the three came out in the measured order. From the stack with no layer, which wasn't the check's zero, they were 0.05 V off. The measured values were interpolated or scaled from other doses, and the other elements and quantities are unchecked at this one. No measured shift was compared for Ba. No measured shift was compared for In.", "limits": "There is no silicon channel, gate metal or fixed charge, and the layer was put at the interface by hand. The potentials have no explicit long-range electrostatics. PET-MAD's energies favour large dipoles more than r²SCAN's do, so it probably exaggerates differences between layers. The slab's free faces can set its gap. The melt's height is fixed by an assumed volume for each oxide, which the added thickness mostly repeats.", "note": "This is one small glass. Its step scatters from glass to glass by 0.6 to 1.2 V, depending on the layer, so only the mean of many is a prediction. A state's shares are as the DFT code divides it among the atoms, and another division would give other shares.", "zero_of_the_shifts": "The blank only adds HfO₂ to HfO₂, which should shift nothing, yet its vacuum step lies 0.21 ± 0.05 V from that of the stack with no layer, for an unknown cause. So the zero of these shifts is unsure by about that much, and those from the blank were mostly more negative than the measured ones.", "threshold_shift_of_all_cells_V": {"mean": -0.468, "standard_error": 0.082, "cells": 128, "mean_from_the_stack_with_no_layer": -0.255}, "r2SCAN": {"vacuum_step_hafnia_less_silica_eV": -0.829, "slab_gap_eV": 3.423, "highest_filled_state_shares": {"O": 0.95, "Si": 0.01, "Hf": 0.04, "In": 0.0, "Ba": 0.0}, "lowest_empty_state_shares": {"O": 0.53, "Si": 0.05, "Hf": 0.04, "In": 0.36, "Ba": 0.02}, "threshold_shift_V": 0.151, "largest_force_left_eV_per_angstrom": 0.104, "dopants": {"Ba": {"effective_coordination_number": 6.29, "oxygen_bond_angstrom": 2.794, "share_of_its_oxygens_on_Si": 0.5, "share_of_its_oxygens_on_Hf": 0.71}, "In": {"effective_coordination_number": 4.52, "oxygen_bond_angstrom": 2.106, "share_of_its_oxygens_on_Si": 0.3, "share_of_its_oxygens_on_Hf": 0.7}}, "Si_O_Si_bridges": 44, "oxygens_on_one_Si": 8, "O_O_bonds": 0}, "structure_from_the_learned_potentials": {"cell_angstrom": [10.5, 10.5, 28.0], "elements": "O Si O Si O O O O O O Si O Si O O O O Si O Si O O O Si O O Si O O O O Si Si Si O O Si O Si O O O O O O O Si Si Si O Si O Si Si O Si O O O O Si O Si Si O O O O O O Si O O Hf O O O O O O O Hf O O Hf O O Hf Hf Hf Hf O O O O O Hf O O O O O Hf O Hf Hf Hf O Hf O Hf Hf O O O Hf O Hf Hf O O O O Hf O O O O O O Hf O O Hf O O Hf O O Hf Hf O O O O In O Ba In Ba O O O", "tags": "100011000101101101011011100110011111000111001110001001111000010000000100112112122211122211122211212112212121122112112112212212222112221121122211111111111", "positions_angstrom": [[1.591, 3.127, 10.34], [8.499, 0.38, 6.535], [6.005, 5.307, 8.127], [9.253, 5.872, 7.07], [3.516, 1.645, 11.216], [7.983, 1.407, 16.073], [2.183, 1.842, 8.316], [8.112, 10.235, 7.978], [0.698, 2.908, 6.395], [6.262, 8.745, 8.939], [9.8, 2.844, 7.242], [7.108, 3.836, 9.899], [1.007, 1.89, 9.427], [5.594, 0.103, 7.509], [1.677, 5.73, 13.696], [7.391, 2.067, 12.091], [1.512, 9.627, 7.984], [6.449, 7.815, 10.233], [10.091, 1.973, 8.579], [9.216, 7.334, 9.929], [4.354, 3.841, 9.901], [7.318, 10.379, 5.523], [6.66, 0.551, 10.156], [3.076, 5.539, 12.939], [6.588, 10.234, 12.884], [7.854, 5.862, 6.238], [1.434, 7.113, 6.221], [6.682, 3.202, 14.501], [2.903, 8.471, 9.954], [1.994, 0.681, 5.955], [9.397, 4.352, 7.609], [10.374, 9.924, 11.148], [7.648, 3.236, 13.144], [8.067, 2.892, 15.461], [8.879, 10.474, 11.52], [5.283, 8.23, 11.232], [5.011, 2.874, 6.32], [5.503, 6.865, 6.02], [4.252, 7.87, 6.028], [6.451, 6.195, 10.432], [0.656, 9.911, 12.577], [0.762, 0.554, 10.338], [9.069, 6.907, 8.333], [4.816, 9.271, 5.312], [10.372, 8.452, 10.35], [3.219, 6.606, 11.722], [3.186, 3.181, 10.875], [2.5, 8.381, 8.376], [2.096, 2.129, 6.711], [8.59, 2.023, 6.513], [3.684, 8.096, 11.356], [5.71, 4.23, 5.739], [5.738, 3.947, 9.004], [7.608, 5.113, 10.805], [7.586, 4.63, 12.352], [7.332, 0.514, 11.661], [9.076, 5.823, 10.59], [1.685, 7.072, 7.84], [0.053, 6.23, 6.102], [9.991, 10.393, 6.229], [1.025, 9.971, 6.454], [3.158, 4.051, 12.254], [6.66, 10.376, 8.69], [6.28, 5.552, 6.526], [3.852, 8.416, 7.494], [5.303, 1.534, 5.438], [3.381, 3.003, 6.286], [5.571, 2.79, 7.865], [1.128, 8.597, 5.626], [0.543, 4.431, 16.28], [5.718, 0.02, 5.886], [2.946, 6.941, 5.535], [3.016, 0.724, 17.236], [5.025, 9.911, 14.25], [6.384, 9.266, 20.868], [4.771, 5.147, 19.112], [7.888, 10.152, 19.014], [6.381, 4.019, 20.87], [0.801, 8.148, 15.731], [8.134, 3.693, 22.681], [8.133, 8.944, 22.681], [4.631, 5.133, 21.163], [9.996, 6.519, 17.339], [2.298, 8.282, 18.067], [10.026, 4.458, 17.986], [9.882, 9.267, 20.865], [1.14, 1.251, 22.628], [8.132, 10.382, 21.155], [0.607, 6.138, 15.314], [2.266, 1.83, 18.626], [4.817, 6.679, 15.658], [9.885, 1.292, 20.674], [4.634, 1.251, 22.628], [2.88, 4.02, 20.87], [4.306, 5.65, 13.997], [8.366, 4.131, 16.468], [4.634, 10.381, 21.156], [5.174, 10.002, 18.764], [1.13, 3.691, 22.688], [8.104, 2.21, 18.515], [9.868, 10.005, 17.107], [6.383, 6.543, 20.678], [2.882, 7.797, 22.26], [3.742, 0.848, 14.078], [2.882, 2.544, 22.255], [2.972, 5.497, 18.349], [9.883, 2.546, 22.256], [8.992, 2.954, 14.069], [9.645, 0.922, 18.532], [1.128, 8.944, 22.682], [1.132, 5.131, 21.163], [7.875, 6.376, 16.228], [8.209, 5.06, 18.982], [2.885, 1.297, 20.668], [0.379, 2.522, 18.226], [0.378, 8.359, 17.604], [4.628, 3.691, 22.684], [6.428, 8.224, 18.926], [3.797, 9.352, 17.288], [9.886, 4.016, 20.869], [8.125, 1.254, 22.625], [2.96, 3.541, 17.936], [1.139, 6.503, 22.632], [1.131, 10.383, 21.155], [6.61, 7.522, 15.129], [2.887, 6.547, 20.676], [2.881, 9.271, 20.873], [9.882, 6.543, 20.678], [8.134, 6.503, 22.634], [9.238, 6.548, 14.762], [6.642, 0.902, 17.709], [6.381, 1.293, 20.669], [4.634, 8.94, 22.681], [6.383, 7.795, 22.26], [3.949, 8.574, 15.38], [5.53, 2.475, 17.631], [9.883, 7.799, 22.257], [4.969, 7.647, 17.731], [7.764, 7.804, 17.641], [6.38, 2.546, 22.253], [8.134, 5.133, 21.161], [4.633, 6.5, 22.638], [5.65, 10.446, 16.09], [6.069, 5.363, 16.57], [1.106, 5.18, 19.063], [2.486, 0.412, 12.443], [3.02, 5.96, 16.456], [9.147, 9.473, 14.611], [6.506, 4.099, 18.377], [4.028, 3.063, 15.529], [7.984, 8.145, 10.629], [1.03, 0.125, 19.095], [3.505, 9.128, 12.592]]}, "structure_after_r2SCAN": {"cell_angstrom": [10.5, 10.5, 28.0], "elements": "O Si O Si O O O O O O Si O Si O O O O Si O Si O O O Si O O Si O O O O Si Si Si O O Si O Si O O O O O O O Si Si Si O Si O Si Si O Si O O O O Si O Si Si O O O O O O Si O O Hf O O O O O O O Hf O O Hf O O Hf Hf Hf Hf O O O O O Hf O O O O O Hf O Hf Hf Hf O Hf O Hf Hf O O O Hf O Hf Hf O O O O Hf O O O O O O Hf O O Hf O O Hf O O Hf Hf O O O O In O Ba In Ba O O O", "tags": "100011000101101101011011100110011111000111001110001001111000010000000100112112122211122211122211212112212121122112112112212212222112221121122211111111111", "positions_angstrom": [[1.566, 3.151, 10.305], [8.499, 0.38, 6.535], [6.005, 5.307, 8.127], [9.253, 5.872, 7.07], [3.488, 1.629, 11.137], [8.068, 1.566, 16.148], [2.183, 1.842, 8.316], [8.112, 10.235, 7.978], [0.698, 2.908, 6.395], [6.276, 8.749, 8.932], [9.8, 2.844, 7.242], [7.117, 3.852, 9.879], [1.009, 1.894, 9.417], [5.594, 0.103, 7.509], [1.51, 5.849, 13.39], [7.498, 2.101, 11.963], [1.512, 9.627, 7.984], [6.461, 7.829, 10.232], [10.091, 1.973, 8.579], [9.228, 7.328, 9.926], [4.352, 3.854, 9.892], [7.318, 10.379, 5.523], [6.638, 0.583, 10.126], [2.954, 5.579, 12.744], [6.694, 10.282, 12.828], [7.854, 5.862, 6.238], [1.434, 7.113, 6.221], [6.624, 3.114, 14.379], [2.912, 8.534, 9.925], [1.994, 0.681, 5.955], [9.397, 4.352, 7.609], [10.415, 9.922, 11.08], [7.636, 3.233, 13.064], [7.997, 2.981, 15.38], [8.92, 10.493, 11.399], [5.288, 8.252, 11.217], [5.011, 2.874, 6.32], [5.503, 6.865, 6.02], [4.252, 7.87, 6.028], [6.458, 6.213, 10.418], [0.664, 9.927, 12.521], [0.805, 0.536, 10.281], [9.069, 6.907, 8.333], [4.816, 9.271, 5.312], [10.398, 8.431, 10.322], [3.228, 6.541, 11.468], [3.165, 3.167, 10.835], [2.5, 8.381, 8.376], [2.096, 2.129, 6.711], [8.59, 2.023, 6.513], [3.686, 8.073, 11.292], [5.71, 4.23, 5.739], [5.738, 3.947, 9.004], [7.605, 5.129, 10.79], [7.536, 4.657, 12.336], [7.386, 0.544, 11.582], [9.083, 5.822, 10.592], [1.685, 7.072, 7.84], [0.053, 6.23, 6.102], [9.991, 10.393, 6.229], [1.025, 9.971, 6.454], [3.095, 4.031, 12.223], [6.66, 10.376, 8.69], [6.28, 5.552, 6.526], [3.852, 8.416, 7.494], [5.303, 1.534, 5.438], [3.381, 3.003, 6.286], [5.571, 2.79, 7.865], [1.128, 8.597, 5.626], [0.306, 4.658, 15.984], [5.718, 0.02, 5.886], [2.946, 6.941, 5.535], [2.793, 0.944, 16.934], [5.172, 9.889, 14.257], [6.137, 9.529, 20.538], [4.531, 5.38, 18.781], [7.66, 10.35, 18.704], [6.134, 4.282, 20.54], [0.624, 8.264, 15.492], [7.887, 3.956, 22.351], [7.887, 9.207, 22.352], [4.385, 5.396, 20.833], [9.633, 6.693, 16.955], [2.008, 8.442, 17.875], [9.767, 4.69, 17.705], [9.636, 9.53, 20.535], [0.893, 1.514, 22.298], [7.885, 10.645, 20.825], [0.37, 6.305, 14.962], [1.988, 2.053, 18.295], [4.539, 6.895, 15.445], [9.639, 1.555, 20.344], [4.387, 1.514, 22.298], [2.633, 4.283, 20.54], [4.136, 5.776, 13.834], [8.147, 4.346, 16.24], [4.387, 10.644, 20.826], [4.849, 10.284, 18.578], [0.884, 3.954, 22.358], [7.799, 2.477, 18.425], [9.692, 10.105, 16.836], [6.136, 6.806, 20.349], [2.635, 8.06, 21.93], [3.869, 0.845, 13.936], [2.635, 2.807, 21.925], [2.714, 5.706, 18.064], [9.636, 2.809, 21.926], [8.963, 2.996, 14.017], [9.353, 1.17, 18.123], [0.882, 9.207, 22.352], [0.886, 5.394, 20.833], [7.653, 6.642, 15.883], [7.968, 5.345, 18.685], [2.638, 1.56, 20.338], [0.096, 2.752, 17.851], [0.101, 8.46, 17.348], [4.382, 3.954, 22.354], [6.218, 8.453, 18.639], [3.472, 9.536, 17.136], [9.639, 4.279, 20.539], [7.879, 1.517, 22.296], [2.678, 3.764, 17.624], [0.892, 6.766, 22.302], [0.885, 10.646, 20.825], [6.278, 7.905, 14.82], [2.64, 6.81, 20.346], [2.634, 9.534, 20.543], [9.636, 6.806, 20.348], [7.888, 6.766, 22.304], [8.995, 6.763, 14.392], [6.32, 1.165, 17.675], [6.134, 1.556, 20.34], [4.387, 9.204, 22.352], [6.137, 8.058, 21.93], [3.732, 8.813, 15.276], [5.305, 2.769, 17.296], [9.636, 8.062, 21.928], [4.717, 7.88, 17.537], [7.508, 8.03, 17.317], [6.134, 2.809, 21.923], [7.888, 5.396, 20.831], [4.386, 6.763, 22.308], [5.675, 10.614, 16.01], [5.895, 5.642, 16.252], [0.83, 5.484, 18.736], [2.558, 0.354, 12.422], [2.768, 6.207, 16.188], [9.134, 9.706, 14.354], [6.284, 4.366, 18.082], [3.857, 3.132, 15.213], [8.001, 8.15, 10.615], [0.755, 0.404, 18.766], [3.435, 9.012, 12.565]]}, "run_times": ["melt and quench of 2 cells with the learned potential PET-MAD, 64 runs (153 atoms): 2,117 to 4,718 s each on 4 vCPUs (AMD EPYC, Intel Xeon).", "r²SCAN relaxation, 128 runs (153 atoms): 93 to 873 s each on 16 vCPUs (AMD EPYC, Intel Xeon).", "HSE06 single point, 4 runs (153 atoms): 339 to 853 s each on 16 vCPUs (AMD EPYC, Intel Xeon)."]}